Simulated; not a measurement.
{"formula": "Ti8CoNi3", "space_group": "P4/mmm", "property": "orbital make-up of the electronic states", "method": {"name": "r²SCAN, with Löwdin's projections of the states", "program": "our DFT code", "known_error": "In our tests on 61 crystals, our DFT code and VASP agreed within 0.05 eV on a centre and 1 point on a share nine times in ten, but another choice of orbitals often changes a share by 10 to 60% of itself, and typically moves a centre by 0.1 eV, or by 0.3 for an early metal's d and 0.7 for a metal's p."}, "notes": ["Our DFT code projects the states on free atoms' orbitals, made orthogonal by Löwdin's method, and our own script averages over energy, so counts and shares are approximate.", "A shell's centre is the mean energy of the middle 80% of its filled states, over all its element's atoms, and its marks are the means around their 10% and 90% points. Its count includes its share of the bonds, so a formally empty shell has one too.", "Energies are from the Fermi level, and states are counted down to −12 eV, or −17 for Ti 3d. A shell may have gaps between its marks, so its centre is a mean and needn't be a level. Weight in a distant band can pull a mark far out, and the centre too.", "Densities of states are of both spins, and are converged to about 5%, except beside narrow peaks and in dips. Those at the Fermi level are averaged over about 0.1 eV, so beside a steep edge they take in its tail.", "The rest of the states lies in shells that aren't named, such as most elements' outer s, or in no orbital, as between the atoms. Most metals' empty p shells aren't projected on, so their neighbours' counts and shares take in part of that weight.", "The remaining notes are on the crystal's structure and ground state.", "r²SCAN puts the magnetic metals Cr, Fe and Co too low in energy beside many of their compounds, so one that has been made can seem unstable, most of all where that element is among its competing phases.", "r²SCAN can give a metal moments that are too large, or that the real one lacks, and can choose the wrong order."], "caution": "The crystal's structure or ground state is in some doubt; see the notes after the results.", "values": {"filled_shells": {"Ti 3d": {"electrons_per_atom": 3.0, "centre_eV": -1.57, "lower_mark_eV": -3.5, "upper_mark_eV": -0.4}, "Co 3d": {"electrons_per_atom": 7.8, "centre_eV": -2.39, "lower_mark_eV": -3.6, "upper_mark_eV": -1.2}, "Ni 3d": {"electrons_per_atom": 8.8, "centre_eV": -2.5, "lower_mark_eV": -3.4, "upper_mark_eV": -1.2}}, "states_at_the_fermi_level_per_eV_per_atom": 0.69, "mean_states_per_eV_per_atom_in_ranges_from_the_fermi_level": {"−1.5 to 0 eV": 1.1, "−0.3 to 0 eV": 0.8, "0 to 0.3 eV": 0.73, "0 to 1.5 eV": 1.17}, "shares_at_the_fermi_level_percent": {"Ti 3d": 63, "Ni 3d": 16, "Co 3d": 4, "the rest": 17}, "states_at_the_fermi_level_per_eV_per_atom_of_its_element": {"Ti 3d": 0.66, "Co 3d": 0.31, "Ni 3d": 0.44}}, "structure": {"cell": {"a": 2.994, "c": 19.311}, "sites": [["Ti", "2g", 0, 0, 0.171], ["Ti", "2g", 0, 0, 0.3283], ["Ti", "2h", 0.5, 0.5, 0.0773], ["Ti", "2h", 0.5, 0.5, 0.4213], ["Co", "1a", 0, 0, 0], ["Ni", "1b", 0, 0, 0.5], ["Ni", "2h", 0.5, 0.5, 0.2497]], "relaxed_in": "r²SCAN", "starting_structure": "a guess, made by putting other elements into another crystal's structure, and relaxing or resizing it with learned potentials"}, "ground_state": {"method": "r²SCAN", "program": "our DFT code", "energy_above_hull_meV_per_atom": 4, "magnetic_order": "antiferromagnetic", "kind_of_order_is_decided_in_this_method": false}, "notes_on_the_results": {"notes": ["Within 1.5 eV of the Fermi level the density of states, per eV and atom and averaged over about 0.1 eV, is highest (2.32) at −0.65 eV. It stays above half of that from −0.88 to −0.48 eV. Within 1.5 eV of the Fermi level it is lowest (0.69) at +0.05 eV.", "The remaining notes are on the crystal's structure and ground state.", "The magnetic order is undecided, since the lowest states are too close to rank with confidence."]}, "run_times": {"this_property": ["Our DFT code, r²SCAN single point with density of states (24 atoms, 432 k-points, 1,452-point k-mesh for the density of states, spin-polarised): 2.9 min on 16 vCPUs (AMD EPYC)."]}}